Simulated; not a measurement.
{"formula": "CeHoZn2As2O2", "space_group": "P4mm", "property": "relaxed structure and formation energy", "method": {"name": "r²SCAN", "program": "our DFT code", "known_error": "On compounds of trivalent lanthanides with 4f in the core in our tests, it missed measured volumes by 1.5% and five formation enthalpies by 0.1 eV per atom on average. Its competing phases and elements may have used any of our builds. Put on one zero, their energies agreed within 0.13 meV per atom in nine of ten, but about one magnetic run in fifty ended in another state."}, "notes": ["A learned potential took the relaxation's first steps, and DFT finished it. No distortion of lower symmetry was looked for, except any that an order of spins or orbitals brings, so the crystal may be unstable against one.", "The hull is built from a list of measured and predicted phases of these elements, in the same method. Most of those were relaxed by a learned potential and then loosely by DFT, which in a few left the potential's cell as it was.", "A label such as As1 counts that element's sites, in the structure's order.", "Our list of phases has no other structure of this formula, so none was compared.", "Ho is calculated as trivalent, with its 4f electrons held in the core, so their moment and levels are left out. Its PAW file is pslibrary's, regenerated with an added f projector that was set by agreement with VASP.", "Beside the open 4f shell of trivalent Ce, Eu or Yb, the gap in r²SCAN usually opens at the 4f levels, and was 4 to 8 times too narrow in our tests on five oxides.", "r²SCAN can choose the wrong magnetic order, or give one to a crystal that really has none.", "The moment on Ce is the spin alone, without the orbital moment, which opposes the spin and is usually larger."], "caution": "Some of these results are doubtful; see the notes after them.", "structure": {"cell": {"a": 3.982, "c": 8.951}, "sites": [["Ce", "1a", 0, 0, 0], ["Ho", "1b", 0.5, 0.5, 0.2541], ["Zn", "2c", 0.5, 0, 0.6293], ["As", "1a", 0, 0, 0.4532], ["As", "1b", 0.5, 0.5, 0.8067], ["O", "2c", 0.5, 0, 0.14]], "relaxed_in": "r²SCAN", "before_relaxation": {"source": "a calculated one from the Open Quantum Materials Database", "space_group": "P4mm", "cell": {"a": 4.014, "c": 8.987}, "sites": [["Ce", "1a", 0, 0, 0], ["Ho", "1b", 0.5, 0.5, 0.2562], ["Zn", "2c", 0.5, 0, 0.6332], ["As", "1a", 0, 0, 0.4567], ["As", "1b", 0.5, 0.5, 0.8138], ["O", "2c", 0.5, 0, 0.1452]]}}, "values": {"formation_energy_eV_per_atom": -2.035, "energy_above_hull_meV_per_atom": 9, "band_gap_eV": 0.15, "gap_is_direct": false, "least_direct_gap_eV": 0.18, "density_g_per_cm3": 7.23, "volume_Å3_per_atom": 17.74, "magnetic_order_without_the_4f_moments_of_Ho": "ferromagnetic", "kind_of_order_is_decided_in_this_method": false, "net_moment_without_the_4f_moments_of_Ho_μB_per_formula_unit": 1.0, "dimensions_of_bonding": 3, "is_polar": true, "nearest_neighbours_Å": {"Ho–O": 2.24, "Ce–O": 2.35, "Zn–As": 2.54}, "neighbours": {"Ce": "4 O at 2.35 Å and 4 As at 3.30 Å [CeO₄As₄ square antiprism; 1 more As at 4.06 Å]", "Ho": "4 O at 2.24 Å and 4 As at 3.33 Å [1 more As at 4.00 Å]", "Zn": "4 As (2 at 2.54 and 2 at 2.55 Å) and 4 Zn at 2.82 Å [ZnAs₄ tetrahedron, angles 103 to 113°]", "As1": "4 Zn at 2.54 Å and 4 Ho at 3.33 Å", "As2": "4 Zn at 2.55 Å and 4 Ce at 3.30 Å", "O": "2 Ho at 2.24 Å and 2 Ce at 2.35 Å"}, "shortest_distances_of_other_pairs_Å": {"Ce–Ho": 3.62, "Ce–Zn": 3.87, "Ho–Zn": 3.9, "Ce–Ce": 3.98, "Ho–Ho": 3.98}, "lowest_mixture_of_other_formulas": [{"formula": "CeZnAsO", "space_group": "P4/nmm", "share_of_atoms": 0.5, "formation_energy_eV_per_atom": -2.029, "structure_is_by_analogy": true}, {"formula": "HoZnAsO", "space_group": "P4/nmm", "share_of_atoms": 0.5, "formation_energy_eV_per_atom": -2.059, "structure_is_by_analogy": true}], "energy_above_that_mixture_meV_per_atom": 9}, "notes_on_the_results": {"notes": ["Through its 4 As and 4 O, Ce shares faces with 4 Ce, edges with 4 Ho and 4 Zn, and corners with 4 Ce and 8 Zn. Through its 4 As and 4 O, Ho shares faces with 4 Ho, edges with 4 Ce and 4 Zn, and corners with 4 Ho and 8 Zn. Through its 4 As, Zn shares edges with 2 Ce, 2 Ho and 4 Zn, and corners with 4 Ce, 4 Ho and 4 Zn (Zn–As–Zn 103°).", "The formation energy is relative to fcc Ce, hcp Ho (with weak ferromagnetic 5d moments in r²SCAN; another order or stacking of that metal may lie slightly lower), hcp Zn, black As (not its usual form) and O₂ molecules.", "Formation energies here have false steps from one lanthanide to the next. In our tests against measurement, and relative to La₂O₃, the sesquioxides in plain r²SCAN are bound too weakly by 0.4 eV for each Pr, 0.25 for Nd and 0.1 for Sm, and too strongly for Tb to Tm. The steps are smaller in alloys. The energy above the hull mostly cancels these steps. r²SCAN leaves the 4f electron of trivalent Ce at the Fermi level, which can make an insulator a metal. A partly filled 4f shell has several states in r²SCAN, and a calculation can end in one that is up to 0.1 eV per atom above the lowest. These calculations overstate the lanthanides' contraction. In our r²SCAN tests against measured cells, insulators' volumes were typically 2% too large with Pr or Nd and 1 to 2% too small with Dy to Tm, against 0.5% too large with Y, La or Lu.", "The magnetic order is undecided, since the lowest states are too close to rank with confidence.", "The gap depends on the order: in r²SCAN and on the same k-points, another state, with opposed spins and no net moment, has a gap that is 0.13 eV wider.", "In its magnetic order, a distortion shifts atoms by up to 0.03 Å, which is averaged out in the structure that is given. Before that averaging, Ce has 4 O (1 at 2.33, 2 at 2.35 and 1 at 2.37 Å).", "The band gap is indirect, from a point near k = (0.07, 0.07, 0.28) to Γ. At their nearest, the two edges' k-points lie 0.25 Å⁻¹ apart. Both edges of the gap belong to the majority spin. The least direct gap within one spin lies at Γ. Here k is in the reciprocal axes of the conventional cell.", "The search for the ground state has two passes, and its times and messages cover both. That descent is used where it ends clearly lower. The competing phases had no such descent, so a magnetic one may have a lower state too, which would raise the crystal against it.", "The filling of the orbitals can lower the symmetry, and so split sites and k-points that would be equivalent. The space group, polarity and names of k-points here are those of the structure with any slight distortion averaged out. To within 0.01 Å, the relaxed atoms themselves have the space group Pm."]}, "run_times": {"relaxation_and_ground_state": ["The learned potential PET-OMat, first guess at the structure, which DFT may not use (8 atoms): 12 s on 4 vCPUs (AMD EPYC).", "Our DFT code, r²SCAN single point, 7 runs (spin-polarised): from 39 s (8 atoms, 64 k-points) to 3.1 min (8 atoms, 648 k-points) on 4 vCPUs (Intel Xeon), summing to 11 min.", "Our DFT code, r²SCAN single point, 18 runs (spin-polarised): from 23 s (8 atoms, 96 k-points, light settings) to 3.2 min (32 atoms, 35 k-points, light settings) on 16 vCPUs (Intel Xeon), summing to 20 min.", "Our DFT code, r²SCAN relaxation, 6 runs (spin-polarised): from 84 s (8 atoms, 294 k-points, 7 steps) to 6.4 min (16 atoms, 144 k-points, 2 steps) on 16 vCPUs (Intel Xeon), summing to 25 min.", "Our DFT code, r²SCAN single point (8 atoms, 256 k-points, light settings): 19 s on 4 vCPUs (Intel Xeon).", "Our DFT code, r²SCAN search for the lowest filling of the orbitals, 15 runs (spin-polarised): from 16 s (8 atoms, 96 k-points, light settings) to 5.5 min (8 atoms, 320 k-points) on 16 vCPUs (Intel Xeon), summing to 15 min.", "Our DFT code, r²SCAN relaxation, 5 runs (spin-polarised): from 52 s (8 atoms, 128 k-points, 6 steps) to 3.0 min (16 atoms, 144 k-points, 5 steps) on 16 vCPUs (Intel Xeon), summing to 9.6 min.", "Our DFT code, r²SCAN single point (8 atoms, 100 k-points, light settings): 5 s on 16 vCPUs (Intel Xeon).", "Our DFT code, r²SCAN single point with band energies, 2 runs (8 atoms, 288 k-points, spin-polarised): 2.6 min (bands at 39 k-points) and 5.2 min (bands at 245 k-points) on 16 vCPUs (Intel Xeon).", "Our DFT code, r²SCAN search for the lowest filling of the orbitals with band energies, 2 runs (8 atoms, 288 k-points, spin-polarised): 75 s (bands at 245 k-points) and 95 s (bands at 39 k-points) on 16 vCPUs (Intel Xeon).", "Together these used 22 vCPU-hours."]}}